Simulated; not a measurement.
{"formula": "K4MnF6", "space_group": "R-3c", "property": "orbital make-up of the electronic states", "method": {"name": "r²SCAN+U (U = 1.7 eV on Mn), with Löwdin's projections of the states", "program": "our DFT code", "known_error": "In our tests on eleven compounds of Cr to Ni, VASP's U, which acts on other orbitals than our DFT code's, gave the d states 1 to 9 points more of the valence edge, in one made the lowest empty state another band's, and moved the d states' centre up by up to 0.4 eV and the anion's p down by up to 0.6 in the five where those were compared, while another choice of orbitals often changes a share by 10 to 60% of itself."}, "notes": ["Our DFT code projects the states on free atoms' orbitals, made orthogonal by Löwdin's method, and our own script averages over energy, so counts and shares are approximate.", "A shell's centre is the mean energy of the middle 80% of its filled states, over all its element's atoms, and its marks are the means around their 10% and 90% points. Its count includes its share of the bonds, so a formally empty shell has one too.", "What a shell has below the lowest energy that is counted, as in the 2s bands of N, O and F, is left out, so its count can be short.", "Energies are from the valence-band top, and states are counted down to −12 eV, or −17 for K 3p. A shell may have gaps between its marks, so its centre is a mean and needn't be a level. Weight in a distant band can pull a mark far out, and the centre too.", "The U lowers the filled states of the shell that it acts on and raises the empty ones, so these figures depend on its size.", "The shares of the highest filled and the lowest empty state are means over any states that are degenerate with them. Those within 0.3 eV can differ, since a flatter band nearby can outweigh that state.", "The remaining notes are on the crystal's structure and ground state.", "In our tests on five chlorides and bromides, the gap in r²SCAN with a U was up to 1.5 eV too narrow. We have tested no fluoride, whose gap may be several eV too narrow.", "r²SCAN+U can choose the wrong magnetic order, or give one to a crystal that really has none."], "caution": "Some of these results are doubtful; see the notes after them.", "values": {"filled_shells": {"K 3p": {"electrons_per_atom": 6.0, "centre_eV": -12.53, "lower_mark_eV": -12.7, "upper_mark_eV": -12.4}, "Mn 3d": {"electrons_per_atom": 5.2, "centre_eV": -1.84, "lower_mark_eV": -4.6, "upper_mark_eV": 0.0}, "F 2p": {"electrons_per_atom": 5.8, "centre_eV": -3.63, "lower_mark_eV": -4.5, "upper_mark_eV": -2.9}}, "shares_within_0.3_eV_of_the_valence_band_top_percent": {"Mn 3d": 66, "F 2p": 32, "the rest": 2}, "shares_within_0.3_eV_of_the_conduction_band_bottom_percent": {"F 2p": 1, "the rest": 99}, "shares_of_the_highest_filled_state_percent": {"Mn 3d": 65, "F 2p": 33, "the rest": 2}, "shares_of_the_lowest_empty_state_percent": {"the rest": 100}, "other_spins_edge_below_the_valence_band_top_eV": 2.97, "other_spins_edge_above_the_conduction_band_bottom_eV": 0.22, "top_and_bottom_have_opposite_spins": false}, "structure": {"cell": {"a": 10.122, "c": 12.628}, "sites": [["K", "6a", 0, 0, 0.25], ["K", "18e", 0.3647, 0, 0.25], ["Mn", "6b", 0, 0, 0], ["F", "36f", 0.025, 0.1821, 0.4019]], "relaxed_in": "r²SCAN+U (U = 1.7 eV on Mn)", "starting_structure": "a calculated one from the Alexandria database"}, "ground_state": {"method": "r²SCAN+U", "program": "our DFT code", "energy_above_hull_meV_per_atom": 8, "magnetic_order": "ferromagnetic", "kind_of_order_is_decided_in_this_method": false}, "notes_on_the_results": {"notes": ["The highest energy at which K 3p holds most of the states is −12.34 eV, and the next band begins 7.15 eV above that.", "The rest of the states lies in shells that aren't named, such as most elements' outer s, or in no orbital, as between the atoms. At the conduction-band bottom it is so large that the named shells are a poor description. Most metals' empty p shells aren't projected on, so their neighbours' counts and shares take in part of that weight.", "The remaining notes are on the crystal's structure and ground state.", "The magnetic order is undecided, since the lowest states are too close to rank with confidence.", "The gap depends on the order: in r²SCAN+U and on the same k-points, another state, with opposed spins and no net moment, has a gap that is 0.13 eV wider."]}, "run_times": {"this_property": ["Our DFT code, r²SCAN+U single point with density of states (22 atoms, 4×4×4 k-mesh, 8×8×8 k-mesh for the density of states, spin-polarised): 98 s on 16 vCPUs (Intel Xeon)."]}}